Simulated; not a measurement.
{"formula": "MnPtSbO6", "space_group": "Pc", "property": "magnetic ordering temperature, exchange couplings and magnons", "method": {"name": "r²SCAN+U (U = 1.7 eV on Mn) fit to collinear orders' energies, with a classical Monte Carlo", "program": "The DFT code and UppASD 6.0.2", "known_error": "On oxides and fluorides with a U it was mostly too low, and came within a quarter of the measured ordering temperature for 7 of 9 in our first test but only 1 of 11 in a second, where it gave 0.1 to 2 times the measured one, and it was far too high for a ferromagnetic iodide."}, "notes": ["The couplings are from the energies of collinear orders, with the relaxed crystal held. 17 runs were made, in cells of up to 36 atoms. The k-meshes have 50 to 100 points.", "The Curie–Weiss temperature is much rougher than an ordering temperature, and can have the wrong sign where couplings compete.", "A coupling's neighbours are the number of such pairs that an atom of its first site has, on average.", "With the same couplings, quantum spins S would have mean-field and Curie–Weiss temperatures (S + 1)/S times as large as these classical ones.", "With a U the couplings and magnons may still be too strong. Classical spins order too low, which can hide that in the temperature.", "The values leave out spin–orbit coupling.", "The remaining notes are on the crystal's structure and ground state.", "In our tests on oxides, the gap in r²SCAN with a U missed measured ones by 0.5 eV on average, and was about as often too wide as too narrow.", "r²SCAN+U can choose the wrong magnetic order, or give one to a crystal that really has none."], "values": {"curie_temperature_K": 59, "mean_field_temperature_K": 85, "curie_weiss_temperature_K": 85, "model_keeps_the_order": true, "magnon_bandwidth_meV": 18, "spin_wave_stiffness_meV_Å2": 44, "exchange_stiffness_pJ_per_m": 0.72, "mean_spins_with_what_they_induce_μB": {"Mn": 4.0}, "chief_couplings": [{"pair": "Mn–Mn", "distance_Å": 4.6, "neighbours": 4, "J_meV": 2.16}, {"pair": "Mn–Mn", "distance_Å": 5.64, "neighbours": 2, "J_meV": 1.15}, {"pair": "Mn–Mn", "distance_Å": 5.64, "neighbours": 2, "J_meV": 0.33}, {"pair": "Mn–Mn", "distance_Å": 5.75, "neighbours": 2, "J_meV": -0.5}, {"pair": "Mn–Mn", "distance_Å": 5.75, "neighbours": 2, "J_meV": 0.27}, {"pair": "Mn–Mn", "distance_Å": 6.51, "neighbours": 2, "J_meV": 5.38}]}, "structure": {"cell": {"a": 4.599, "b": 4.603, "c": 10.301, "beta": 114.88}, "sites": [["Mn", "2a", 0, 0.2488, 0], ["Pt", "2a", 0.3324, 0.2391, 0.3342], ["Sb", "2a", 0.665, 0.2629, 0.6681], ["O", "2a", 0.0229, 0.0729, 0.8351], ["O", "2a", 0.3105, 0.4483, 0.5018], ["O", "2a", 0.3619, 0.0401, 0.1679], ["O", "2a", 0.6364, 0.4602, 0.8319], ["O", "2a", 0.6959, 0.0611, 0.5022], ["O", "2a", 0.9728, 0.4272, 0.1634]], "relaxed_in": "r²SCAN+U (U = 1.7 eV on Mn)", "starting_structure": "a guess, made by putting other elements into another crystal's structure, and relaxing or resizing it with learned potentials"}, "ground_state": {"method": "r²SCAN+U", "program": "dft", "energy_above_hull_meV_per_atom": 16, "magnetic_order": "ferromagnetic"}, "notes_on_the_results": {"notes": ["They are fitted to E = −Σ J e·e over pairs of unit vectors, so a positive J favours parallel spins. There are 7 couplings, out to 6.5 Å, which take in those of longer bonds. The fit misses the energies by 0.09 meV per spin, where those energies span 18 meV per spin.", "All of one atom's couplings add up to: Mn +21.9 meV.", "In the model this order is stable against every small turn, so no spiral, canting or other order lies lower.", "The magnons are from linear spin-wave theory without anisotropy. Their stiffness is the geometric mean of three principal values that run from 12 to 83 meV Å²."]}, "run_times": {"this_property": ["r²SCAN+U single point, 17 runs (spin-polarised): from 20 s (18 atoms, 100 k-points) to 86 s (36 atoms, 60 k-points) on 16 vCPUs (AMD EPYC), summing to 13 min.", "UppASD, classical Heisenberg Monte Carlo temperature scan with the model's ground state and spin waves (2 spins and 14 couplings per cell, supercells of some thousands of spins): 43 s on 16 vCPUs (AMD EPYC).", "Together these used 3.8 vCPU-hours."]}}